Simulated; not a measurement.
{"material": "amorphous Be₀.₅Ta₀.₅O₁.₅N₀.₁₇ on GaN", "family": "amorphous insulators on GaN and silicon carbide", "design": {"channel": "GaN", "host": "Be", "guest": "Ta", "share": 0.5, "nitrogen": 0.1}, "what": "one periodic stack of amorphous Be₀.₅Ta₀.₅O₁.₅N₀.₁₇ and GaN(0001), with two interfaces", "formula": "Be22Ga120Ta22H18N128O74", "method": "Quenched from the melt with the learned potential PET-MAD, and partly relaxed in r²SCAN with the channel's inner planes held. The barriers use this stack's line-up, HSE06 edges for the channel, and dielectric-dependent PBE0 edges for the vibrating glass. The channel is two mirrored halves, whose backs are capped with hydrogen and face each other across a gap.", "check_against_measurements": {"summary": "Barriers for holes were compared with 18 photoemission values from three groups, mostly of simple oxides on GaN. A change of insulator within one group's values was 0.63 eV off, against 1.03 eV for predicting no change, but among the metal oxides alone it was hardly better than predicting no change. Barriers for electrons failed the same check (1.6 eV off, no better than no change), and oxynitrides, the interface's own dipole and the other properties are unchecked.", "properties": {"barrier for holes": {"bar": "missed, with an error in a change of 0.63 eV, where 0.5 was allowed and predicting no change gives 1.03", "least_change_taken_as_resolved": "0.65 eV"}}, "failed": {"barrier for electrons": "an error in a change of 1.63 eV, against a bar of 0.50 and 1.60 for predicting no change"}}, "known_limit": "Against 12 measured cases on GaN and SiC, ten of this method's conduction edges were within about 0.8 eV, as often high as low. MgO's was about 3 eV too low, and that of an oxide of Al and Ti 1.5 eV too high. So a change in the barrier for electrons between insulators was no better than predicting none.", "caveats": ["By our own rule, a cell is partly crystallised if its cations' strongest Bragg peak is over half a perfect crystal's. Glassy ones have 0.15 to 0.4 of it, and some lie between.", "The hybrid's gaps of these glasses can miss those of real films by about 2 eV either way. Silica's is 9.9 eV against a measured 8.9 (Afanas'ev and Stesmans, 2000), and MgO's barriers on GaN are 2.3 eV for holes and 0.1 for electrons, against a measured 1.2 and 2.8 (Supardan and colleagues, 2019)."], "against_photoemission": "This very pair wasn't compared. In the check's Ta₂O₅ on GaN, the insulator's conduction edge over the channel's valence edge is 0.78 eV above one group's measured value, and the barrier for holes is 0.44 eV above one group's measured value. Nitrogen moves the valence edge, and this design may miss by another amount.", "quench_ps": 13.8, "partly_crystallised": false, "strongest_bragg_peak_of_the_cations": 0.175, "barriers_ev": {"electrons": 1.986, "holes": 0.161}, "r2scan_gap_at_one_k_point_ev": 1.081, "largest_force_left_ev_angstrom": 0.093, "structure_from_learned_potential": {"lattice_angstrom": [[9.567, 5.524, 0.0], [-9.567, 5.524, 0.0], [0.0, 0.0, 46.261]], "sites_fractional": [["Ga", 0.999, 0.5041, 0.6042], ["Ga", 0.1689, 0.8395, 0.6063], ["Ga", 0.0016, 0.0059, 0.6067], ["Ga", 0.1748, 0.3399, 0.6093], ["Ga", 0.3403, 0.6755, 0.61], ["Ga", 0.3381, 0.1727, 0.6072], ["Ga", 0.5066, 0.5064, 0.6059], ["Ga", 0.6677, 0.8376, 0.6051], ["Ga", 0.4975, 0.003, 0.607], ["Ga", 0.6646, 0.3291, 0.6062], ["Ga", 0.8338, 0.6715, 0.6031], ["Ga", 0.8301, 0.1666, 0.6079], ["N", 0.1717, 0.6716, 0.5939], ["N", 0.3331, 0.0044, 0.5923], ["N", 0.1701, 0.1723, 0.5934], ["N", 0.3368, 0.5082, 0.5938], ["N", 0.5005, 0.8381, 0.5929], ["N", 0.5034, 0.3366, 0.5921], ["N", 0.6683, 0.6727, 0.5907], ["N", 0.8344, 0.004, 0.5926], ["N", 0.6666, 0.1653, 0.5921], ["N", 0.8279, 0.5, 0.5911], ["N", 0.0032, 0.8399, 0.5921], ["N", 0.0022, 0.334, 0.5951], ["Ga", 0.1688, 0.668, 0.5509], ["Ga", 0.3336, 0.001, 0.5504], ["Ga", 0.1676, 0.1679, 0.551], ["Ga", 0.3335, 0.5015, 0.5513], ["Ga", 0.4994, 0.8336, 0.5507], ["Ga", 0.5006, 0.3336, 0.5503], ["Ga", 0.6662, 0.6671, 0.5494], ["Ga", 0.8334, 0.0005, 0.5505], ["Ga", 0.6667, 0.1661, 0.5503], ["Ga", 0.8316, 0.4993, 0.5496], ["Ga", 0.0011, 0.835, 0.55], ["Ga", 0.0006, 0.3324, 0.5513], ["N", 0.0, 0.5, 0.5365], ["N", 0.1667, 0.8333, 0.5365], ["N", 0.0, 0.0, 0.5365], ["N", 0.1667, 0.3333, 0.5365], ["N", 0.3333, 0.6667, 0.5365], ["N", 0.3333, 0.1667, 0.5365], ["N", 0.5, 0.5, 0.5365], ["N", 0.6667, 0.8333, 0.5365], ["N", 0.5, 0.0, 0.5365], ["N", 0.6667, 0.3333, 0.5365], ["N", 0.8333, 0.6667, 0.5365], ["N", 0.8333, 0.1667, 0.5365], ["Ga", 0.0, 0.5, 0.4942], ["Ga", 0.1667, 0.8333, 0.4942], ["Ga", 0.0, 0.0, 0.4942], ["Ga", 0.1667, 0.3333, 0.4942], ["Ga", 0.3333, 0.6667, 0.4942], ["Ga", 0.3333, 0.1667, 0.4942], ["Ga", 0.5, 0.5, 0.4942], ["Ga", 0.6667, 0.8333, 0.4942], ["Ga", 0.5, 0.0, 0.4942], ["Ga", 0.6667, 0.3333, 0.4942], ["Ga", 0.8333, 0.6667, 0.4942], ["Ga", 0.8333, 0.1667, 0.4942], ["N", 0.1667, 0.6667, 0.4804], ["N", 0.3333, 1.0, 0.4804], ["N", 0.1667, 0.1667, 0.4804], ["N", 0.3333, 0.5, 0.4804], ["N", 0.5, 0.8333, 0.4804], ["N", 0.5, 0.3333, 0.4804], ["N", 0.6667, 0.6667, 0.4804], ["N", 0.8333, 1.0, 0.4804], ["N", 0.6667, 0.1667, 0.4804], ["N", 0.8333, 0.5, 0.4804], ["N", 0.0, 0.8333, 0.4804], ["N", 1.0, 0.3333, 0.4804], ["Ga", 0.1667, 0.6667, 0.4381], ["Ga", 0.3333, 1.0, 0.4381], ["Ga", 0.1667, 0.1667, 0.4381], ["Ga", 0.3333, 0.5, 0.4381], ["Ga", 0.5, 0.8333, 0.4381], ["Ga", 0.5, 0.3333, 0.4381], ["Ga", 0.6667, 0.6667, 0.4381], ["Ga", 0.8333, 1.0, 0.4381], ["Ga", 0.6667, 0.1667, 0.4381], ["Ga", 0.8333, 0.5, 0.4381], ["Ga", 0.0, 0.8333, 0.4381], ["Ga", 1.0, 0.3333, 0.4381], ["N", 0.0, 0.5, 0.4242], ["N", 0.1667, 0.8333, 0.4242], ["N", 0.0, 0.0, 0.4242], ["N", 0.1667, 0.3333, 0.4242], ["N", 0.3333, 0.6667, 0.4242], ["N", 0.3333, 0.1667, 0.4242], ["N", 0.5, 0.5, 0.4242], ["N", 0.6667, 0.8333, 0.4242], ["N", 0.5, 0.0, 0.4242], ["N", 0.6667, 0.3333, 0.4242], ["N", 0.8333, 0.6667, 0.4242], ["N", 0.8333, 0.1667, 0.4242], ["Ga", 0.0, 0.5, 0.3819], ["Ga", 0.1667, 0.8333, 0.3819], ["Ga", 0.0, 0.0, 0.3819], ["Ga", 0.1667, 0.3333, 0.3819], ["Ga", 0.3333, 0.6667, 0.3819], ["Ga", 0.3333, 0.1667, 0.3819], ["Ga", 0.5, 0.5, 0.3819], ["Ga", 0.6667, 0.8333, 0.3819], ["Ga", 0.5, 0.0, 0.3819], ["Ga", 0.6667, 0.3333, 0.3819], ["Ga", 0.8333, 0.6667, 0.3819], ["Ga", 0.8333, 0.1667, 0.3819], ["N", 0.1667, 0.6667, 0.3681], ["N", 0.3333, 1.0, 0.3681], ["N", 0.1667, 0.1667, 0.3681], ["N", 0.3333, 0.5, 0.3681], ["N", 0.5, 0.8333, 0.3681], ["N", 0.5, 0.3333, 0.3681], ["N", 0.6667, 0.6667, 0.3681], ["N", 0.8333, 1.0, 0.3681], ["N", 0.6667, 0.1667, 0.3681], ["N", 0.8333, 0.5, 0.3681], ["N", 0.0, 0.8333, 0.3681], ["N", 1.0, 0.3333, 0.3681], ["H", 0.3333, 1.0, 0.3461], ["H", 0.1667, 0.1667, 0.3461], ["H", 0.3333, 0.5, 0.3461], ["H", 0.5, 0.8333, 0.3461], ["H", 0.6667, 0.6667, 0.3461], ["H", 0.6667, 0.1667, 0.3461], ["H", 0.8333, 0.5, 0.3461], ["H", 0.0, 0.8333, 0.3461], ["H", 1.0, 0.3333, 0.3461], ["Ga", 0.0013, 0.4995, 0.9991], ["Ga", 0.1683, 0.8352, 0.0027], ["Ga", 0.9971, 0.9972, 0.9991], ["Ga", 0.1621, 0.3327, 0.0], ["Ga", 0.3326, 0.6694, 0.9978], ["Ga", 0.3306, 0.1759, 0.9984], ["Ga", 0.5022, 0.5034, 0.0019], ["Ga", 0.6669, 0.8372, 0.9983], ["Ga", 0.4983, 0.9997, 0.0065], ["Ga", 0.661, 0.3287, 0.9977], ["Ga", 0.8326, 0.6659, 0.0076], ["Ga", 0.8329, 0.1679, 0.0031], ["N", 0.1667, 0.6664, 0.0146], ["N", 0.3345, 0.0093, 0.0134], ["N", 0.161, 0.1643, 0.0135], ["N", 0.3325, 0.5019, 0.0128], ["N", 0.4975, 0.8326, 0.0142], ["N", 0.5002, 0.3347, 0.0138], ["N", 0.6679, 0.6709, 0.0145], ["N", 0.8335, 0.9997, 0.0138], ["N", 0.6633, 0.1673, 0.0148], ["N", 0.8295, 0.4955, 0.0126], ["N", 0.9997, 0.8331, 0.0151], ["N", 0.0, 0.3364, 0.0156], ["Ga", 0.167, 0.6656, 0.0561], ["Ga", 0.3329, 0.0021, 0.0567], ["Ga", 0.1658, 0.1665, 0.0557], ["Ga", 0.3323, 0.5003, 0.0556], ["Ga", 0.4993, 0.8314, 0.0566], ["Ga", 0.5001, 0.3329, 0.0559], ["Ga", 0.6654, 0.6675, 0.0571], ["Ga", 0.8336, 0.9995, 0.056], ["Ga", 0.6673, 0.1681, 0.0571], ["Ga", 0.8332, 0.4972, 0.0563], ["Ga", 0.0012, 0.8351, 0.0574], ["Ga", 0.0011, 0.3345, 0.0567], ["N", 0.0, 0.5, 0.07], ["N", 0.1667, 0.8333, 0.07], ["N", 0.0, 0.0, 0.07], ["N", 0.1667, 0.3333, 0.07], ["N", 0.3333, 0.6667, 0.07], ["N", 0.3333, 0.1667, 0.07], ["N", 0.5, 0.5, 0.07], ["N", 0.6667, 0.8333, 0.07], ["N", 0.5, 0.0, 0.07], ["N", 0.6667, 0.3333, 0.07], ["N", 0.8333, 0.6667, 0.07], ["N", 0.8333, 0.1667, 0.07], ["Ga", 0.0, 0.5, 0.1123], ["Ga", 0.1667, 0.8333, 0.1123], ["Ga", 0.0, 0.0, 0.1123], ["Ga", 0.1667, 0.3333, 0.1123], ["Ga", 0.3333, 0.6667, 0.1123], ["Ga", 0.3333, 0.1667, 0.1123], ["Ga", 0.5, 0.5, 0.1123], ["Ga", 0.6667, 0.8333, 0.1123], ["Ga", 0.5, 0.0, 0.1123], ["Ga", 0.6667, 0.3333, 0.1123], ["Ga", 0.8333, 0.6667, 0.1123], ["Ga", 0.8333, 0.1667, 0.1123], ["N", 0.1667, 0.6667, 0.1261], ["N", 0.3333, 1.0, 0.1261], ["N", 0.1667, 0.1667, 0.1261], ["N", 0.3333, 0.5, 0.1261], ["N", 0.5, 0.8333, 0.1261], ["N", 0.5, 0.3333, 0.1261], ["N", 0.6667, 0.6667, 0.1261], ["N", 0.8333, 1.0, 0.1261], ["N", 0.6667, 0.1667, 0.1261], ["N", 0.8333, 0.5, 0.1261], ["N", 0.0, 0.8333, 0.1261], ["N", 1.0, 0.3333, 0.1261], ["Ga", 0.1667, 0.6667, 0.1684], ["Ga", 0.3333, 1.0, 0.1684], ["Ga", 0.1667, 0.1667, 0.1684], ["Ga", 0.3333, 0.5, 0.1684], ["Ga", 0.5, 0.8333, 0.1684], ["Ga", 0.5, 0.3333, 0.1684], ["Ga", 0.6667, 0.6667, 0.1684], ["Ga", 0.8333, 1.0, 0.1684], ["Ga", 0.6667, 0.1667, 0.1684], ["Ga", 0.8333, 0.5, 0.1684], ["Ga", 0.0, 0.8333, 0.1684], ["Ga", 1.0, 0.3333, 0.1684], ["N", 0.0, 0.5, 0.1823], ["N", 0.1667, 0.8333, 0.1823], ["N", 0.0, 0.0, 0.1823], ["N", 0.1667, 0.3333, 0.1823], ["N", 0.3333, 0.6667, 0.1823], ["N", 0.3333, 0.1667, 0.1823], ["N", 0.5, 0.5, 0.1823], ["N", 0.6667, 0.8333, 0.1823], ["N", 0.5, 0.0, 0.1823], ["N", 0.6667, 0.3333, 0.1823], ["N", 0.8333, 0.6667, 0.1823], ["N", 0.8333, 0.1667, 0.1823], ["Ga", 0.0, 0.5, 0.2246], ["Ga", 0.1667, 0.8333, 0.2246], ["Ga", 0.0, 0.0, 0.2246], ["Ga", 0.1667, 0.3333, 0.2246], ["Ga", 0.3333, 0.6667, 0.2246], ["Ga", 0.3333, 0.1667, 0.2246], ["Ga", 0.5, 0.5, 0.2246], ["Ga", 0.6667, 0.8333, 0.2246], ["Ga", 0.5, 0.0, 0.2246], ["Ga", 0.6667, 0.3333, 0.2246], ["Ga", 0.8333, 0.6667, 0.2246], ["Ga", 0.8333, 0.1667, 0.2246], ["N", 0.1667, 0.6667, 0.2384], ["N", 0.3333, 1.0, 0.2384], ["N", 0.1667, 0.1667, 0.2384], ["N", 0.3333, 0.5, 0.2384], ["N", 0.5, 0.8333, 0.2384], ["N", 0.5, 0.3333, 0.2384], ["N", 0.6667, 0.6667, 0.2384], ["N", 0.8333, 1.0, 0.2384], ["N", 0.6667, 0.1667, 0.2384], ["N", 0.8333, 0.5, 0.2384], ["N", 0.0, 0.8333, 0.2384], ["N", 1.0, 0.3333, 0.2384], ["H", 0.3333, 1.0, 0.2605], ["H", 0.1667, 0.1667, 0.2605], ["H", 0.3333, 0.5, 0.2605], ["H", 0.5, 0.8333, 0.2605], ["H", 0.6667, 0.6667, 0.2605], ["H", 0.6667, 0.1667, 0.2605], ["H", 0.8333, 0.5, 0.2605], ["H", 0.0, 0.8333, 0.2605], ["H", 1.0, 0.3333, 0.2605], ["Be", 0.2013, 0.7031, 0.8244], ["Be", 0.8176, 0.5271, 0.7492], ["O", 0.5077, 0.3458, 0.9126], ["O", 0.6056, 0.6898, 0.7188], ["O", 0.182, 0.2474, 0.7321], ["O", 0.2234, 0.3611, 0.6486], ["N", 0.8183, 0.2931, 0.8202], ["O", 0.1229, 0.6519, 0.6824], ["O", 0.551, 0.0693, 0.9187], ["O", 0.3418, 0.0453, 0.7677], ["Be", 0.9212, 0.3678, 0.8856], ["Ta", 0.6291, 0.2597, 0.9187], ["O", 0.6317, 0.2976, 0.9587], ["Ta", 0.9778, 0.3119, 0.9397], ["O", 0.4126, 0.2967, 0.7602], ["O", 0.2667, 0.9124, 0.7085], ["Ta", 0.1423, 0.6835, 0.9412], ["O", 0.1348, 0.3302, 0.9605], ["O", 0.8155, 0.5222, 0.6798], ["O", 0.9444, 0.5084, 0.8729], ["O", 0.3747, 0.7198, 0.6504], ["Be", 0.8818, 0.9539, 0.7761], ["O", 0.918, 0.1338, 0.9198], ["N", 0.1423, 0.4038, 0.7979], ["O", 0.1914, 0.5937, 0.7552], ["O", 0.7724, 0.0869, 0.7302], ["O", 0.4308, 0.4019, 0.7035], ["Ta", 0.6419, 0.1297, 0.6739], ["O", 0.1297, 0.9622, 0.7427], ["O", 0.6456, 0.8353, 0.9611], ["O", 0.8465, 0.966, 0.8609], ["Be", 0.3578, 0.6638, 0.7389], ["O", 0.1552, 0.8528, 0.6468], ["O", 0.6066, 0.9391, 0.6878], ["O", 0.834, 0.2063, 0.9654], ["O", 0.4918, 0.1358, 0.6946], ["O", 0.408, 0.444, 0.8294], ["Be", 0.6524, 0.8174, 0.9296], ["O", 0.9871, 0.0363, 0.6454], ["N", 0.0343, 0.7494, 0.9145], ["Ta", 0.5116, 0.204, 0.7822], ["Ta", 0.3346, 0.0304, 0.6708], ["O", 0.3221, 0.6897, 0.9586], ["O", 0.0605, 0.5888, 0.8151], ["O", 0.8432, 0.2072, 0.8704], ["O", 0.8027, 0.1339, 0.6489], ["Ta", 0.4415, 0.7616, 0.851], ["O", 0.9296, 0.5374, 0.7281], ["O", 0.6423, 0.2122, 0.7585], ["Be", 0.7154, 0.5235, 0.7949], ["O", 0.5208, 0.8035, 0.9115], ["O", 0.5488, 0.9631, 0.866], ["O", 0.949, 0.0828, 0.6936], ["Ta", 0.9628, 0.1302, 0.8801], ["O", 0.7802, 0.8078, 0.9164], ["O", 0.9165, 0.3085, 0.757], ["Ta", 0.0364, 0.6965, 0.8738], ["O", 0.2088, 0.7746, 0.855], ["Ta", 0.641, 0.8747, 0.7292], ["Be", 0.5528, 0.4697, 0.8237], ["Be", 0.7595, 0.2234, 0.7377], ["O", 0.6912, 0.2964, 0.6459], ["O", 0.3197, 0.5903, 0.8665], ["Be", 0.8204, 0.4301, 0.656], ["O", 0.9278, 0.77, 0.8595], ["O", 0.7057, 0.5989, 0.8265], ["N", 0.016, 0.5084, 0.9582], ["Be", 0.5419, 0.947, 0.9005], ["O", 0.3807, 0.5409, 0.7555], ["O", 0.3068, 0.6375, 0.7065], ["Ta", 0.2072, 0.1428, 0.7605], ["Ta", 0.9777, 0.6961, 0.6669], ["O", 0.6825, 0.4659, 0.7302], ["O", 0.9597, 0.5241, 0.6412], ["O", 0.9905, 0.9484, 0.9608], ["N", 0.5417, 0.522, 0.6464], ["O", 0.8243, 0.336, 0.9156], ["Ta", 0.5324, 0.5123, 0.7398], ["Be", 0.7711, 0.4338, 0.7079], ["O", 0.6392, 0.5746, 0.773], ["Ta", 0.387, 0.3703, 0.6646], ["Be", 0.6745, 0.6802, 0.6497], ["Be", 0.0581, 0.0622, 0.6752], ["O", 0.4734, 0.8227, 0.7455], ["O", 0.6507, 0.8092, 0.6454], ["Be", 0.244, 0.5056, 0.7723], ["O", 0.0627, 0.0341, 0.898], ["N", 0.3643, 0.1944, 0.6481], ["Be", 0.381, 0.6796, 0.9266], ["O", 0.8389, 0.5085, 0.7811], ["O", 0.2356, 0.6604, 0.9091], ["Ta", 0.3979, 0.3867, 0.9366], ["O", 0.8334, 0.7111, 0.643], ["O", 0.0681, 0.386, 0.8997], ["N", 0.4816, 0.0066, 0.6478], ["O", 0.6289, 0.2635, 0.8733], ["Ta", 0.0987, 0.5422, 0.7179], ["O", 0.3174, 0.2285, 0.9608], ["O", 0.6046, 0.7611, 0.8414], ["O", 0.121, 0.2473, 0.8566], ["Ta", 0.7934, 0.7933, 0.8371], ["Be", 0.273, 0.9553, 0.7403], ["Ta", 0.9519, 0.419, 0.7946], ["Be", 0.2769, 0.6773, 0.6769], ["Ta", 0.6685, 0.1698, 0.8455], ["O", 0.3401, 0.5061, 0.9185], ["Be", 0.8872, 0.0731, 0.662], ["O", 0.8856, 0.8856, 0.8053], ["O", 0.5834, 0.3682, 0.8063], ["O", 0.0034, 0.0941, 0.7652], ["Ta", 0.9846, 0.2027, 0.7285], ["Ta", 0.2215, 0.3256, 0.822], ["O", 0.1774, 0.0548, 0.6876], ["Be", 0.5335, 0.8354, 0.6596], ["O", 0.1868, 0.8412, 0.964], ["O", 0.5209, 0.5135, 0.9621], ["N", 0.0464, 0.3641, 0.7061], ["O", 0.2169, 0.1737, 0.8022], ["Be", 0.1199, 0.9253, 0.7092], ["O", 0.5254, 0.1078, 0.8165], ["O", 0.3559, 0.749, 0.8167], ["O", 0.7497, 0.2781, 0.7039], ["Be", 0.2289, 0.5172, 0.8949], ["O", 0.9816, 0.7993, 0.6974], ["O", 0.7458, 0.8796, 0.7603], ["Ta", 0.9674, 0.8842, 0.9229]]}, "structure_after_r2scan": {"lattice_angstrom": [[9.567, 5.524, 0.0], [-9.567, 5.524, 0.0], [0.0, 0.0, 46.261]], "sites_fractional": [["Ga", 0.9976, 0.4998, 0.6042], ["Ga", 0.167, 0.8357, 0.6064], ["Ga", 0.0002, 0.0026, 0.6066], ["Ga", 0.173, 0.3366, 0.6089], ["Ga", 0.3391, 0.6715, 0.6097], ["Ga", 0.3359, 0.1688, 0.6075], ["Ga", 0.5041, 0.5008, 0.6058], ["Ga", 0.6668, 0.8322, 0.6053], ["Ga", 0.4957, 0.9999, 0.6069], ["Ga", 0.6636, 0.3252, 0.6064], ["Ga", 0.8331, 0.6673, 0.6028], ["Ga", 0.8275, 0.1612, 0.6078], ["N", 0.1706, 0.6683, 0.5939], ["N", 0.3308, 0.0009, 0.5923], ["N", 0.1686, 0.1692, 0.5933], ["N", 0.3358, 0.5051, 0.5935], ["N", 0.5001, 0.835, 0.5932], ["N", 0.5019, 0.332, 0.5921], ["N", 0.6669, 0.6679, 0.5907], ["N", 0.8324, 0.9995, 0.5925], ["N", 0.6652, 0.1618, 0.592], ["N", 0.8269, 0.4963, 0.5911], ["N", 0.002, 0.8367, 0.5921], ["N", 0.9999, 0.3297, 0.5949], ["Ga", 0.1687, 0.6677, 0.551], ["Ga", 0.3332, 0.0007, 0.5505], ["Ga", 0.1675, 0.1675, 0.5511], ["Ga", 0.3334, 0.5012, 0.5513], ["Ga", 0.4995, 0.8334, 0.5509], ["Ga", 0.5004, 0.333, 0.5505], ["Ga", 0.6661, 0.6666, 0.5495], ["Ga", 0.8331, 1.0, 0.5505], ["Ga", 0.6665, 0.1658, 0.5504], ["Ga", 0.8314, 0.4988, 0.5496], ["Ga", 0.0011, 0.8348, 0.5501], ["Ga", 0.0002, 0.3317, 0.5514], ["N", 0.0, 0.5, 0.5365], ["N", 0.1667, 0.8333, 0.5365], ["N", 0.0, 0.0, 0.5365], ["N", 0.1667, 0.3333, 0.5365], ["N", 0.3333, 0.6667, 0.5365], ["N", 0.3333, 0.1667, 0.5365], ["N", 0.5, 0.5, 0.5365], ["N", 0.6667, 0.8333, 0.5365], ["N", 0.5, 0.0, 0.5365], ["N", 0.6667, 0.3333, 0.5365], ["N", 0.8333, 0.6667, 0.5365], ["N", 0.8333, 0.1667, 0.5365], ["Ga", 0.0, 0.5, 0.4942], ["Ga", 0.1667, 0.8333, 0.4942], ["Ga", 0.0, 0.0, 0.4942], ["Ga", 0.1667, 0.3333, 0.4942], ["Ga", 0.3333, 0.6667, 0.4942], ["Ga", 0.3333, 0.1667, 0.4942], ["Ga", 0.5, 0.5, 0.4942], ["Ga", 0.6667, 0.8333, 0.4942], ["Ga", 0.5, 0.0, 0.4942], ["Ga", 0.6667, 0.3333, 0.4942], ["Ga", 0.8333, 0.6667, 0.4942], ["Ga", 0.8333, 0.1667, 0.4942], ["N", 0.1667, 0.6667, 0.4804], ["N", 0.3333, 1.0, 0.4804], ["N", 0.1667, 0.1667, 0.4804], ["N", 0.3333, 0.5, 0.4804], ["N", 0.5, 0.8333, 0.4804], ["N", 0.5, 0.3333, 0.4804], ["N", 0.6667, 0.6667, 0.4804], ["N", 0.8333, 1.0, 0.4804], ["N", 0.6667, 0.1667, 0.4804], ["N", 0.8333, 0.5, 0.4804], ["N", 0.0, 0.8333, 0.4804], ["N", 1.0, 0.3333, 0.4804], ["Ga", 0.1667, 0.6667, 0.4381], ["Ga", 0.3333, 1.0, 0.4381], ["Ga", 0.1667, 0.1667, 0.4381], ["Ga", 0.3333, 0.5, 0.4381], ["Ga", 0.5, 0.8333, 0.4381], ["Ga", 0.5, 0.3333, 0.4381], ["Ga", 0.6667, 0.6667, 0.4381], ["Ga", 0.8333, 1.0, 0.4381], ["Ga", 0.6667, 0.1667, 0.4381], ["Ga", 0.8333, 0.5, 0.4381], ["Ga", 0.0, 0.8333, 0.4381], ["Ga", 1.0, 0.3333, 0.4381], ["N", 0.0, 0.5, 0.4242], ["N", 0.1667, 0.8333, 0.4242], ["N", 0.0, 0.0, 0.4242], ["N", 0.1667, 0.3333, 0.4242], ["N", 0.3333, 0.6667, 0.4242], ["N", 0.3333, 0.1667, 0.4242], ["N", 0.5, 0.5, 0.4242], ["N", 0.6667, 0.8333, 0.4242], ["N", 0.5, 0.0, 0.4242], ["N", 0.6667, 0.3333, 0.4242], ["N", 0.8333, 0.6667, 0.4242], ["N", 0.8333, 0.1667, 0.4242], ["Ga", 0.0, 0.5, 0.3819], ["Ga", 0.1667, 0.8333, 0.3819], ["Ga", 0.0, 0.0, 0.3819], ["Ga", 0.1667, 0.3333, 0.3819], ["Ga", 0.3333, 0.6667, 0.3819], ["Ga", 0.3333, 0.1667, 0.3819], ["Ga", 0.5, 0.5, 0.3819], ["Ga", 0.6667, 0.8333, 0.3819], ["Ga", 0.5, 0.0, 0.3819], ["Ga", 0.6667, 0.3333, 0.3819], ["Ga", 0.8333, 0.6667, 0.3819], ["Ga", 0.8333, 0.1667, 0.3819], ["N", 0.1667, 0.6667, 0.3681], ["N", 0.3333, 1.0, 0.3681], ["N", 0.1667, 0.1667, 0.3681], ["N", 0.3333, 0.5, 0.3681], ["N", 0.5, 0.8333, 0.3681], ["N", 0.5, 0.3333, 0.3681], ["N", 0.6667, 0.6667, 0.3681], ["N", 0.8333, 1.0, 0.3681], ["N", 0.6667, 0.1667, 0.3681], ["N", 0.8333, 0.5, 0.3681], ["N", 0.0, 0.8333, 0.3681], ["N", 1.0, 0.3333, 0.3681], ["H", 0.3333, 1.0, 0.3461], ["H", 0.1667, 0.1667, 0.3461], ["H", 0.3333, 0.5, 0.3461], ["H", 0.5, 0.8333, 0.3461], ["H", 0.6667, 0.6667, 0.3461], ["H", 0.6667, 0.1667, 0.3461], ["H", 0.8333, 0.5, 0.3461], ["H", 0.0, 0.8333, 0.3461], ["H", 1.0, 0.3333, 0.3461], ["Ga", 0.0029, 0.4989, 0.9981], ["Ga", 0.1692, 0.8335, 0.0018], ["Ga", 0.9986, 0.9956, 0.9984], ["Ga", 0.1631, 0.3315, 0.9996], ["Ga", 0.3344, 0.6683, 0.9977], ["Ga", 0.3317, 0.1748, 0.9981], ["Ga", 0.5041, 0.5024, 0.0012], ["Ga", 0.6689, 0.8367, 0.9984], ["Ga", 0.4998, 0.9998, 0.0058], ["Ga", 0.6615, 0.3268, 0.9966], ["Ga", 0.8335, 0.6659, 0.0067], ["Ga", 0.8343, 0.1672, 0.0024], ["N", 0.1683, 0.6657, 0.0144], ["N", 0.335, 0.0077, 0.0131], ["N", 0.1624, 0.1636, 0.0134], ["N", 0.3342, 0.5006, 0.0126], ["N", 0.4993, 0.8327, 0.014], ["N", 0.5016, 0.3337, 0.0136], ["N", 0.6686, 0.6697, 0.0146], ["N", 0.8359, 0.9998, 0.0137], ["N", 0.6652, 0.1669, 0.0146], ["N", 0.8304, 0.4949, 0.012], ["N", 0.0015, 0.832, 0.0149], ["N", 0.0015, 0.3361, 0.0152], ["Ga", 0.167, 0.6655, 0.0558], ["Ga", 0.3329, 0.002, 0.0563], ["Ga", 0.1658, 0.1664, 0.0555], ["Ga", 0.3325, 0.5001, 0.0553], ["Ga", 0.4994, 0.8315, 0.0563], ["Ga", 0.5003, 0.3329, 0.0555], ["Ga", 0.6656, 0.6673, 0.0569], ["Ga", 0.8341, 0.9998, 0.0557], ["Ga", 0.6674, 0.168, 0.0567], ["Ga", 0.8332, 0.4971, 0.0558], ["Ga", 0.0013, 0.8349, 0.0571], ["Ga", 0.0013, 0.3345, 0.0563], ["N", 0.0, 0.5, 0.07], ["N", 0.1667, 0.8333, 0.07], ["N", 0.0, 0.0, 0.07], ["N", 0.1667, 0.3333, 0.07], ["N", 0.3333, 0.6667, 0.07], ["N", 0.3333, 0.1667, 0.07], ["N", 0.5, 0.5, 0.07], ["N", 0.6667, 0.8333, 0.07], ["N", 0.5, 0.0, 0.07], ["N", 0.6667, 0.3333, 0.07], ["N", 0.8333, 0.6667, 0.07], ["N", 0.8333, 0.1667, 0.07], ["Ga", 0.0, 0.5, 0.1123], ["Ga", 0.1667, 0.8333, 0.1123], ["Ga", 0.0, 0.0, 0.1123], ["Ga", 0.1667, 0.3333, 0.1123], ["Ga", 0.3333, 0.6667, 0.1123], ["Ga", 0.3333, 0.1667, 0.1123], ["Ga", 0.5, 0.5, 0.1123], ["Ga", 0.6667, 0.8333, 0.1123], ["Ga", 0.5, 0.0, 0.1123], ["Ga", 0.6667, 0.3333, 0.1123], ["Ga", 0.8333, 0.6667, 0.1123], ["Ga", 0.8333, 0.1667, 0.1123], ["N", 0.1667, 0.6667, 0.1261], ["N", 0.3333, 1.0, 0.1261], ["N", 0.1667, 0.1667, 0.1261], ["N", 0.3333, 0.5, 0.1261], ["N", 0.5, 0.8333, 0.1261], ["N", 0.5, 0.3333, 0.1261], ["N", 0.6667, 0.6667, 0.1261], ["N", 0.8333, 1.0, 0.1261], ["N", 0.6667, 0.1667, 0.1261], ["N", 0.8333, 0.5, 0.1261], ["N", 0.0, 0.8333, 0.1261], ["N", 1.0, 0.3333, 0.1261], ["Ga", 0.1667, 0.6667, 0.1684], ["Ga", 0.3333, 1.0, 0.1684], ["Ga", 0.1667, 0.1667, 0.1684], ["Ga", 0.3333, 0.5, 0.1684], ["Ga", 0.5, 0.8333, 0.1684], ["Ga", 0.5, 0.3333, 0.1684], ["Ga", 0.6667, 0.6667, 0.1684], ["Ga", 0.8333, 1.0, 0.1684], ["Ga", 0.6667, 0.1667, 0.1684], ["Ga", 0.8333, 0.5, 0.1684], ["Ga", 0.0, 0.8333, 0.1684], ["Ga", 1.0, 0.3333, 0.1684], ["N", 0.0, 0.5, 0.1823], ["N", 0.1667, 0.8333, 0.1823], ["N", 0.0, 0.0, 0.1823], ["N", 0.1667, 0.3333, 0.1823], ["N", 0.3333, 0.6667, 0.1823], ["N", 0.3333, 0.1667, 0.1823], ["N", 0.5, 0.5, 0.1823], ["N", 0.6667, 0.8333, 0.1823], ["N", 0.5, 0.0, 0.1823], ["N", 0.6667, 0.3333, 0.1823], ["N", 0.8333, 0.6667, 0.1823], ["N", 0.8333, 0.1667, 0.1823], ["Ga", 0.0, 0.5, 0.2246], ["Ga", 0.1667, 0.8333, 0.2246], ["Ga", 0.0, 0.0, 0.2246], ["Ga", 0.1667, 0.3333, 0.2246], ["Ga", 0.3333, 0.6667, 0.2246], ["Ga", 0.3333, 0.1667, 0.2246], ["Ga", 0.5, 0.5, 0.2246], ["Ga", 0.6667, 0.8333, 0.2246], ["Ga", 0.5, 0.0, 0.2246], ["Ga", 0.6667, 0.3333, 0.2246], ["Ga", 0.8333, 0.6667, 0.2246], ["Ga", 0.8333, 0.1667, 0.2246], ["N", 0.1667, 0.6667, 0.2384], ["N", 0.3333, 1.0, 0.2384], ["N", 0.1667, 0.1667, 0.2384], ["N", 0.3333, 0.5, 0.2384], ["N", 0.5, 0.8333, 0.2384], ["N", 0.5, 0.3333, 0.2384], ["N", 0.6667, 0.6667, 0.2384], ["N", 0.8333, 1.0, 0.2384], ["N", 0.6667, 0.1667, 0.2384], ["N", 0.8333, 0.5, 0.2384], ["N", 0.0, 0.8333, 0.2384], ["N", 1.0, 0.3333, 0.2384], ["H", 0.3333, 1.0, 0.2605], ["H", 0.1667, 0.1667, 0.2605], ["H", 0.3333, 0.5, 0.2605], ["H", 0.5, 0.8333, 0.2605], ["H", 0.6667, 0.6667, 0.2605], ["H", 0.6667, 0.1667, 0.2605], ["H", 0.8333, 0.5, 0.2605], ["H", 0.0, 0.8333, 0.2605], ["H", 1.0, 0.3333, 0.2605], ["Be", 0.1979, 0.6891, 0.8231], ["Be", 0.8129, 0.5135, 0.7488], ["O", 0.5102, 0.3405, 0.9121], ["O", 0.6016, 0.6786, 0.7182], ["O", 0.1738, 0.231, 0.7315], ["O", 0.2207, 0.3586, 0.6479], ["N", 0.8139, 0.2781, 0.8198], ["O", 0.12, 0.6402, 0.6823], ["O", 0.5502, 0.0591, 0.9175], ["O", 0.3338, 0.0301, 0.7679], ["Be", 0.9205, 0.3574, 0.8853], ["Ta", 0.6288, 0.2493, 0.9176], ["O", 0.6307, 0.2889, 0.9581], ["Ta", 0.9806, 0.304, 0.9389], ["O", 0.4066, 0.2824, 0.7597], ["O", 0.258, 0.9004, 0.7088], ["Ta", 0.1469, 0.6783, 0.9404], ["O", 0.1381, 0.3258, 0.9601], ["O", 0.8116, 0.5118, 0.6797], ["O", 0.9438, 0.4969, 0.8719], ["O", 0.3741, 0.7114, 0.6504], ["Be", 0.8748, 0.9416, 0.7761], ["O", 0.923, 0.1264, 0.9195], ["N", 0.1375, 0.389, 0.797], ["O", 0.1879, 0.5814, 0.755], ["O", 0.7634, 0.0752, 0.729], ["O", 0.4251, 0.3925, 0.7037], ["Ta", 0.6347, 0.1182, 0.6738], ["O", 0.1208, 0.949, 0.7429], ["O", 0.6569, 0.834, 0.9611], ["O", 0.8392, 0.9468, 0.8606], ["Be", 0.3532, 0.6512, 0.7387], ["O", 0.1513, 0.8439, 0.6469], ["O", 0.5985, 0.9234, 0.6869], ["O", 0.8352, 0.1999, 0.9646], ["O", 0.4853, 0.1228, 0.6951], ["O", 0.4028, 0.4305, 0.8288], ["Be", 0.6581, 0.8101, 0.9297], ["O", 0.9822, 0.028, 0.6453], ["N", 0.0371, 0.7396, 0.9134], ["Ta", 0.5043, 0.188, 0.782], ["Ta", 0.3281, 0.0226, 0.6714], ["O", 0.3268, 0.6849, 0.9585], ["O", 0.056, 0.5765, 0.8141], ["O", 0.8394, 0.1926, 0.8705], ["O", 0.7932, 0.119, 0.6482], ["Ta", 0.434, 0.7478, 0.8493], ["O", 0.9257, 0.5252, 0.7277], ["O", 0.6345, 0.1987, 0.7579], ["Be", 0.7084, 0.5067, 0.7947], ["O", 0.5272, 0.7961, 0.9119], ["O", 0.5444, 0.948, 0.8652], ["O", 0.9377, 0.0673, 0.6937], ["Ta", 0.9558, 0.1115, 0.8794], ["O", 0.7842, 0.7963, 0.9164], ["O", 0.9094, 0.2936, 0.7567], ["Ta", 0.0367, 0.685, 0.8724], ["O", 0.2108, 0.7622, 0.8538], ["Ta", 0.6347, 0.8626, 0.7289], ["Be", 0.5463, 0.453, 0.8236], ["Be", 0.7519, 0.2106, 0.737], ["O", 0.6893, 0.2882, 0.6457], ["O", 0.3145, 0.5755, 0.8652], ["Be", 0.8186, 0.4199, 0.6561], ["O", 0.927, 0.7547, 0.8576], ["O", 0.6992, 0.5812, 0.8265], ["N", 0.0194, 0.5044, 0.9574], ["Be", 0.543, 0.9353, 0.8997], ["O", 0.3773, 0.5304, 0.7555], ["O", 0.3038, 0.6237, 0.7061], ["Ta", 0.2002, 0.1304, 0.7607], ["Ta", 0.9752, 0.6856, 0.6675], ["O", 0.6784, 0.4551, 0.7297], ["O", 0.9574, 0.5144, 0.6412], ["O", 0.9968, 0.9428, 0.9608], ["N", 0.5371, 0.5111, 0.6462], ["O", 0.8242, 0.3249, 0.9151], ["Ta", 0.5285, 0.5012, 0.7398], ["Be", 0.767, 0.4228, 0.7076], ["O", 0.6356, 0.5619, 0.7729], ["Ta", 0.3803, 0.3638, 0.6649], ["Be", 0.6741, 0.6667, 0.6498], ["Be", 0.0483, 0.0488, 0.6755], ["O", 0.4673, 0.8106, 0.745], ["O", 0.6509, 0.7958, 0.6453], ["Be", 0.2425, 0.4964, 0.7725], ["O", 0.061, 0.0198, 0.8971], ["N", 0.3563, 0.1884, 0.6485], ["Be", 0.3858, 0.6736, 0.9265], ["O", 0.8318, 0.4921, 0.7807], ["O", 0.2435, 0.6575, 0.9086], ["Ta", 0.4032, 0.3828, 0.9363], ["O", 0.8315, 0.6984, 0.6428], ["O", 0.0694, 0.3834, 0.9], ["N", 0.4739, 0.0072, 0.6473], ["O", 0.6289, 0.2544, 0.8731], ["Ta", 0.0954, 0.5291, 0.7178], ["O", 0.3213, 0.224, 0.9603], ["O", 0.5976, 0.7476, 0.8396], ["O", 0.1108, 0.2312, 0.8562], ["Ta", 0.7856, 0.7752, 0.8362], ["Be", 0.2618, 0.9395, 0.7409], ["Ta", 0.9468, 0.4052, 0.7941], ["Be", 0.2744, 0.666, 0.6768], ["Ta", 0.6656, 0.1573, 0.8452], ["O", 0.3446, 0.5005, 0.918], ["Be", 0.8784, 0.0597, 0.6619], ["O", 0.8774, 0.8673, 0.8045], ["O", 0.577, 0.3528, 0.8058], ["O", 0.9962, 0.0824, 0.7656], ["Ta", 0.9776, 0.1892, 0.7285], ["Ta", 0.2159, 0.3134, 0.8221], ["O", 0.1687, 0.0433, 0.6879], ["Be", 0.5332, 0.8112, 0.661], ["O", 0.1893, 0.8353, 0.9631], ["O", 0.528, 0.5107, 0.9617], ["N", 0.0423, 0.3507, 0.7057], ["O", 0.2109, 0.1618, 0.8024], ["Be", 0.1135, 0.9143, 0.7094], ["O", 0.5226, 0.0932, 0.8165], ["O", 0.3512, 0.7316, 0.8145], ["O", 0.744, 0.2685, 0.7033], ["Be", 0.2317, 0.5114, 0.8946], ["O", 0.9745, 0.7891, 0.6974], ["O", 0.74, 0.8696, 0.76], ["Ta", 0.9714, 0.875, 0.923]]}, "definitions": "The barrier for holes is the channel's valence edge less the insulator's, and that for electrons is the insulator's conduction edge less the channel's. By our own rule, the glass's valence edge passes over one filled level for every 20 anions, which in oxides usually puts it 0.2 to 0.7 eV under the highest, and with nitrogen can put it further. Its conduction edge passes over up to as many empty levels that are spread over fewer than ten atoms.", "run_times": ["r²SCAN and HSE06 on the channel's crystal (4 atoms): 11 s on 16 vCPUs (Intel Xeon).", "melt, quench and vibrations of the glass with PET-MAD, 6 runs (112 atoms): 2,240 to 4,378 s each on 4 vCPUs (AMD EPYC).", "r²SCAN relaxation of the glass in the DFT code, 6 runs (112 atoms): 217 to 335 s each on 16 vCPUs (Intel Xeon).", "levels of the glass in the DFT code, once with HSE06 and twice with dielectric-dependent PBE0, 6 runs (112 atoms): 156 to 356 s each on 16 vCPUs (AMD EPYC, Intel Xeon).", "melt and quench of the insulator on the channel with PET-MAD, 10 runs (294 atoms): 914 to 3,107 s each on 16 vCPUs (AMD EPYC, Intel Xeon).", "r²SCAN relaxation of the stack in the DFT code, 10 runs (384 atoms): 375 to 1,155 s each on 16 vCPUs (AMD EPYC, Intel Xeon)."]}